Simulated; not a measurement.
{"formula": "Ra2Mn2OSe2F2", "space_group": "I4/mmm", "property": "electric field gradients and quadrupole couplings", "method": {"name": "r²SCAN", "program": "dft", "known_error": "In our tests on 74 crystals, none a known magnet or with a U, 83 quadrupole couplings lay typically 10% from the measured ones, but small ones can be far off, and in four salts with nearly degenerate d orbitals Fe's Mössbauer splittings were mostly 1.6 to 3 times too large."}, "notes": ["The gradients are for atoms at rest. Vzz is the tensor's principal value of largest size. A coupling is the size of eQVzz/h, for the isotope's tabulated quadrupole moment Q (Stone, IAEA, INDC(NDS)-0833, 2021).", "We haven't compared a gradient at Ra with measurement, so the known error doesn't cover it.", "The gradients are those of the magnetic state, whose order, uneven filling of the orbitals or slight distortion can give a site a gradient or an asymmetry that the structure's symmetry forbids. Where it makes a site's atoms differ, the largest is given. An NQR line leaves out the hyperfine field of that order, which would split it.", "The values leave out spin–orbit coupling.", "The remaining notes are on the crystal's structure and ground state.", "Nearly all the compounds of Ra from which the hull is built are copies of like elements' compounds, so a missing competing phase is likelier than usual.", "r²SCAN can choose the wrong magnetic order, or give one to a crystal that really has none."], "caution": "The crystal's structure or ground state is in some doubt; see the notes after the results.", "values": {"sites": {"Ra": {"Vzz_1e21_V_per_m2": -4.96, "asymmetry": 0.0}, "Mn": {"Vzz_1e21_V_per_m2": -6.42, "asymmetry": 0.16, "Vzz_axis": "at right angles to c (towards a neighbouring O)", "isotope": "55Mn", "quadrupole_coupling_size_MHz": 51.2, "highest_NQR_line_MHz": 15.3}, "O": {"Vzz_1e21_V_per_m2": -4.82, "asymmetry": 0.0, "isotope": "17O", "quadrupole_coupling_size_MHz": 2.98, "highest_NQR_line_MHz": 0.895}, "Se": {"Vzz_1e21_V_per_m2": 0.5, "asymmetry": 0.0}, "F": {"Vzz_1e21_V_per_m2": 1.02, "asymmetry": 0.0}}}, "structure": {"cell": {"a": 4.289, "c": 20.524}, "sites": [["Ra", "4e", 0, 0, 0.1695], ["Mn", "4c", 0, 0.5, 0], ["O", "2a", 0, 0, 0], ["Se", "4e", 0, 0, 0.411], ["F", "4d", 0, 0.5, 0.25]], "relaxed_in": "r²SCAN", "starting_structure": "a guess, made by putting other elements into another crystal's structure, with its cell estimated from like compounds, by learned potentials and a fit to DFT's volumes"}, "ground_state": {"method": "r²SCAN", "program": "dft", "energy_above_hull_meV_per_atom": 1, "magnetic_order": "antiferromagnetic"}, "notes_on_the_results": {"notes": ["By Löwdin's projections, Mn's d orbitals hold 5.32 electrons, and dxy + dx²−y² − (dxz + dyz)/2 − dz² is −0.01, with z along the axis of Vzz. These counts move charge from anions to cations, so they compare only between sites with like neighbours, and to about 0.03 electron. A positive imbalance makes Vzz more positive, but uneven p orbitals, which aren't counted, often outweigh it.", "The remaining notes are on the crystal's structure and ground state.", "Without a U, the gap in r²SCAN of a compound with moments on an open d shell can be several times too narrow."]}, "run_times": {"this_property": ["r²SCAN single point with electric field gradients (9 atoms, 243 k-points, spin-polarised): 33 s on 4 vCPUs (AMD EPYC).", "r²SCAN single point (9 atoms, 243 k-points, spin-polarised): 2.1 min on 4 vCPUs (Intel Xeon).", "Together these used 11 vCPU-minutes."]}}